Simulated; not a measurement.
{"material": "amorphous InGaZnO₄", "defect": "interstitial Ag", "method": "These results are calculated by density functional theory, in the hybrid HSE06 unless a key names another functional. The film is modelled by 6 periodic cells, with no surface, which were chosen from 8 for a low energy and a wide gap. First the learned potential PET-MAD-S 1.6 quenched them from the melt at about 60 K/ps, with springs to keep hot anions from pairing. r²SCAN then aged each by keeping whichever of over 100 local disturbances lowered it, and r²SCAN+rVV10 relaxed it to zero stress. Plain r²SCAN then relaxed its atoms once more. Each site is a random hollow of a cell. The film only relaxes about the defect, and isn't melted or annealed with it, so an impurity that was there during growth may be bonded otherwise. The search can move the defect by a bond or more, and to another place at each charge. Our plane-wave PAW DFT code relaxed each charge at fixed volume and spin, first in r²SCAN (500 eV) from distorted starts and from the neighbouring charges' structures, and then in HSE06 (450 eV) from the best of those, at the k-point (¼, ¼, ¼), with Γ too for the band edges. Spin–orbit coupling and zero-point motion are left out. Charged cells have Kumagai and Oba's correction, and vertical levels that of Gake et al., both in our own code, with the film's dielectric constants from perturbation theory in r²SCAN, at Γ in one to three of its cells.", "known_error": "In our tests, mostly on vacancies, H and main-group guests in oxides and nitrides, a site's thermodynamic level in HSE06 moved by 0.05 eV in VASP at the same structures (root mean square), by 0.2 in a cell four times as large, and by 0.2 with 60% more starts, which moved a mean of six sites by 0.1. Most hardly moved, and a few by 1 eV or more. Those starts moved HSE06's vertical levels by 0.4 eV, and formation energies in both HSE06 and r²SCAN by 0.2, apart from two sites in Si₃N₄. Where we compared them, HSE06's gaps of such cells lay from about 1.5 eV under measured ones (SiO₂ and AlN) to about 1 over (Nb₂O₅), so whether a level near an edge is in a real film's gap isn't settled.", "check_against_measurements": "In HSE06, eleven vertical levels in amorphous oxides were 0.9 eV from measured absorption, photoemission and detrapping energies (root mean square), which misses our bar of 0.6, though an absorption also has the attraction that these leave out. The error in a change was 1.2 eV, against 2.1 for predicting none. HSE06's thermodynamic levels in two silicate glasses failed against redox potentials in melts: under 80% of pairs were in order, and changes were worse than predicting none. A melt compensates each charge and these cells don't, and the errors follow the defect's charge, by about 1 eV for each unit.", "definitions": "A level is the Fermi level at which two relaxed charges are equal in energy, whatever barrier lies between them. A vertical level keeps the atoms of its first charge, and has no attraction between electron and hole. Each method's edges are its own highest filled and lowest empty levels of the same cell with nothing added. They can be tail states, and they and the film's own traps can lie on the miscoordinated atoms that a fast quench leaves. U is the level at which a charge gains an electron less that at which it loses one. It is given only at sites where every carrier is on or beside the defect, and the spin on the Ag changes in both steps with no bond between anions made or broken, so its mean needn't be the difference of the mean levels. A carrier counts as spread if under about half of it lies in a sphere of 15 atoms' volume. So small a cell can't hold a shallow, hydrogen-like state. A state with no unpaired electron is spin-restricted. Each method has its own state of each charge, which is the lowest that it found, except that one with a spread carrier has to be 0.7 eV lower to count, and one with a carrier trapped elsewhere 0.5 eV. Charges that weren't tried can be lower, as the film itself can trap further carriers. A bond is any contact within 0.45 Å of the covalent radii's sum that no third atom bridges at over 80°. Formation energies have the Fermi level at the method's own valence edge, and exchange atoms with fcc Ag. They leave out what the glass itself gained, where undoing the defect shows a gain. If the Ag held all the change, its formal valence would be the charge. An atom's spin or share is that in its Voronoi cell.", "charges_tried": ["+3", "+2", "+1", "0", "−1"], "site": "1 of 6", "place_angstrom": [6.7, 2.73, 8.76], "the_host_cells_atoms_by_number_of_bonds_in_r2scan": {"Ga": {"4": 6, "5": 8, "6": 1}, "In": {"5": 6, "6": 9}, "O": {"2": 1, "3": 20, "4": 38, "5": 1}, "Zn": {"4": 11, "5": 3, "6": 1}}, "structure_before_relaxing_made_from_the_r2scan_host": {"lattice_angstrom": [[10.942, -0.154, -0.306], [-0.154, 10.827, 0.158], [-0.302, 0.157, 10.75]], "positions_angstrom": {"Ga1": [3.92, 10.62, 8.98], "Ga2": [4.67, 2.75, 1.48], "Ga3": [8.18, 0.43, 5.32], "Ga4": [5.01, 9.77, 6.33], "Ga5": [0.41, 10.18, 9.8], "Ga6": [4.98, 7.7, 8.51], "Ga7": [7.88, 6.59, 10.1], "Ga8": [2.89, 10.76, 1.01], "Ga9": [5.82, 5.01, 3.67], "Ga10": [0.45, 5.38, 10.34], "Ga11": [8.26, 3.6, 6.56], "Ga12": [8.92, 6.56, 2.73], "Ga13": [6.26, 7.88, 3.9], "Ga14": [7.44, 6.81, 6.64], "Ga15": [8.37, 9.06, 1.46], "In16": [-0.2, 1.94, 5.29], "In17": [5.55, 2.37, 5.08], "In18": [5.66, 10.84, 2.97], "In19": [5.35, 5.43, 0.11], "In20": [1.69, 7.91, 7.05], "In21": [1.86, 0.28, 6.72], "In22": [2.35, 1.67, 3.27], "In23": [3.07, 6.03, 2.58], "In24": [0.12, 4.09, 2.6], "In25": [2.75, 7.51, -0.29], "In26": [2.45, 4.02, 5.53], "In27": [0.57, 8.9, 2.4], "In28": [7.82, 9.44, 8.82], "In29": [8.68, 3.73, 10.2], "In30": [10.15, 1.23, 0.97], "O31": [9.84, 9.07, 9.24], "O32": [10.08, 5.34, 3.38], "O33": [4.79, 6.64, 4.02], "O34": [7.09, 9.92, 10.76], "O35": [3.82, 6.34, 9.24], "O36": [3.52, 3.52, 7.54], "O37": [9.29, 3.31, 8.1], "O38": [1.39, 9.42, 11.23], "O39": [9.79, 8.13, 3.26], "O40": [4.58, 4.26, 5.17], "O41": [9.6, 5.67, 9.81], "O42": [1.33, 4.12, 9.21], "O43": [6.87, 3.57, 4.03], "O44": [8.33, 0.29, 7.45], "O45": [0.33, 1.56, 7.42], "O46": [2.93, 1.9, 1.26], "O47": [1.66, 6.07, 0.93], "O48": [4.3, 7.04, 1.15], "O49": [4.81, 9.42, 4.46], "O50": [6.53, 3.07, 7.01], "O51": [3.78, 11.0, 7.17], "O52": [2.11, 4.25, 3.4], "O53": [8.77, 2.26, 5.42], "O54": [2.21, -0.34, 2.62], "O55": [9.93, 10.03, 1.48], "O56": [2.04, 1.89, 5.3], "O57": [8.43, 5.36, 6.09], "O58": [6.29, 0.52, 5.81], "O59": [7.02, 4.96, 10.36], "O60": [2.82, 0.84, 9.75], "O61": [5.72, 6.28, 7.21], "O62": [6.14, 7.41, 10.08], "O63": [4.22, 3.69, 10.53], "O64": [6.76, 8.94, 2.45], "O65": [2.45, 5.96, 6.43], "O66": [1.06, 6.87, 9.0], "O67": [7.18, 8.17, 5.47], "O68": [4.83, 4.52, 2.15], "O69": [5.95, 9.24, 7.88], "O70": [6.26, 1.79, 1.43], "O71": [7.18, 6.3, 3.23], "O72": [4.48, 1.68, 3.42], "O73": [1.47, 9.47, 5.53], "O74": [0.13, 1.08, 10.25], "O75": [8.47, 7.42, 11.72], "O76": [7.66, 0.65, 3.5], "O77": [-0.36, 7.47, 6.56], "O78": [9.75, 10.63, 5.23], "O79": [3.97, 8.96, 9.68], "O80": [1.44, 9.65, 8.36], "O81": [11.18, 1.84, 2.84], "O82": [5.44, 1.08, 9.13], "O83": [4.58, 10.18, 1.33], "O84": [0.31, 4.06, 5.92], "O85": [2.0, 7.68, 3.3], "O86": [8.15, 7.33, 8.29], "O87": [9.11, 3.06, 1.6], "O88": [3.84, 8.24, 6.88], "O89": [8.72, 1.49, -0.64], "O90": [0.32, 3.55, 0.58], "Zn91": [0.23, 3.51, 7.78], "Zn92": [1.79, 2.4, -0.31], "Zn93": [9.68, 1.3, 8.42], "Zn94": [5.19, 4.44, 7.19], "Zn95": [7.72, 2.47, 2.73], "Zn96": [6.65, 0.99, 10.67], "Zn97": [2.66, 5.19, 8.29], "Zn98": [6.65, 1.21, 7.69], "Zn99": [10.31, 8.85, 5.02], "Zn100": [5.57, 8.6, 0.63], "Zn101": [10.29, 5.62, 5.32], "Zn102": [4.0, 2.49, 9.1], "Zn103": [2.89, 9.17, 4.14], "Zn104": [4.2, 6.64, 5.83], "Zn105": [10.15, 7.34, 8.29], "Ag106": [6.7, 2.73, 8.76]}}, "gap_in_hse06_ev": 2.77, "gap_in_r2scan_ev": 1.57, "levels": [{"charges": "+3/+2", "above_valence_edge_in_hse06_ev": 0.56, "below_conduction_edge_in_hse06_ev": 2.21, "above_valence_edge_in_r2scan_ev": -0.19}, {"charges": "+2/+1", "above_valence_edge_in_hse06_ev": 0.49, "below_conduction_edge_in_hse06_ev": 2.28, "above_valence_edge_in_r2scan_ev": -0.26}, {"charges": "+1/0", "above_valence_edge_in_hse06_ev": null, "below_conduction_edge_in_hse06_ev": null, "notes_on_hse06": ["Here there is no value, as a carrier is spread over the cell at charge 0."]}, {"charges": "0/−1", "above_valence_edge_in_hse06_ev": null, "below_conduction_edge_in_hse06_ev": null, "notes_on_hse06": ["Here there is no value, as a carrier is spread over the cell at charge 0 and −1."]}, {"charges": "+3/+1", "above_valence_edge_in_hse06_ev": 0.52, "below_conduction_edge_in_hse06_ev": 2.25, "above_valence_edge_in_r2scan_ev": -0.22}], "vertical_levels": [{"from_charge": "+3", "to_charge": "+2", "above_valence_edge_in_hse06_ev": 1.84, "below_conduction_edge_in_hse06_ev": 0.93}, {"from_charge": "+2", "to_charge": "+1", "above_valence_edge_in_hse06_ev": 1.98, "below_conduction_edge_in_hse06_ev": 0.78}], "u_by_charge_in_hse06_ev": {"+2": -0.07}, "states_in_hse06": [{"charge": "+3", "unpaired_electrons": 0, "carriers": "on or beside the defect", "lowest_of_the_charges_tried_at_fermi_levels": "below 0.52 eV", "formation_energy_in_r2scan_ev": 0.54, "correction_included_in_hse06_ev": 1.92, "bonds_of_the_added_Ag": "O at 1.99, O at 1.99, O at 2.04, O at 2.04, O at 2.49 Å", "other_minima": [{"uncorrected_energy_over_this_in_hse06_ev": 0.29, "unpaired_electrons": 2, "carriers": "some trapped elsewhere in the film"}, {"uncorrected_energy_over_this_in_hse06_ev": 0.41, "unpaired_electrons": 2, "carriers": "some trapped elsewhere in the film"}], "unpaired_electrons_tried_in_either_method": [0, 2], "starts": {"HSE06": 4, "r²SCAN": 20}, "largest_force_ev_per_angstrom": 0.011, "relaxed_positions_of_atoms_that_moved_over_0.15_angstrom": {"Ga1": [3.27, 10.31, 8.88], "Ga10": [0.55, 5.48, 10.29], "Ga15": [8.43, 8.94, 1.54], "In18": [5.66, 10.79, 3.13], "In20": [1.61, 7.91, 6.92], "In21": [1.8, 0.29, 6.56], "In29": [9.05, 3.78, 10.17], "In30": [10.01, 1.14, 1.03], "O39": [9.62, 8.13, 3.15], "O59": [7.11, 4.8, 10.46], "O63": [4.55, 3.59, 10.4], "O67": [7.5, 8.1, 5.37], "O74": [-0.05, 1.15, 10.26], "O82": [5.5, 1.33, 9.23], "O89": [8.43, 1.74, -0.8], "O90": [0.37, 3.71, 0.61], "Zn96": [6.07, 0.41, 10.86], "Zn99": [9.59, 8.69, 5.05], "Zn100": [5.61, 8.46, 0.75], "Zn102": [3.74, 2.37, 8.93], "Ag106": [6.39, 2.95, 9.98]}}, {"charge": "+2", "unpaired_electrons": 1, "carriers": "on or beside the defect", "formation_energy_in_r2scan_ev": 0.35, "correction_included_in_hse06_ev": 1.04, "bonds_of_the_added_Ag": "O at 2.08, O at 2.10, O at 2.14 Å", "atoms_with_most_spin": [{"atom": "Ag106", "spin": 0.4}, {"atom": "O63", "spin": 0.24, "from_the_added_atom_angstrom": 2.1, "bonds": "Ga at 1.97, Zn at 2.03, Ag at 2.14, In at 2.19 Å"}, {"atom": "O82", "spin": 0.19, "from_the_added_atom_angstrom": 2.1, "bonds": "Zn at 1.88, Zn at 2.00, Zn at 2.07, Ag at 2.10 Å"}], "other_minima": [{"uncorrected_energy_over_this_in_hse06_ev": 0.05, "unpaired_electrons": 1}], "unpaired_electrons_tried_in_either_method": [1], "starts": {"HSE06": 2, "r²SCAN": 20}, "largest_force_ev_per_angstrom": 0.025, "relaxed_positions_of_atoms_that_moved_over_0.15_angstrom": {"Ga1": [3.35, 10.37, 8.88], "In21": [1.79, 0.28, 6.57], "In29": [8.94, 3.75, 10.27], "O31": [9.88, 9.12, 9.1], "O39": [9.64, 8.12, 3.16], "O63": [4.38, 3.63, 10.46], "O67": [7.5, 8.07, 5.35], "O69": [6.02, 9.14, 7.78], "O80": [1.56, 9.74, 8.41], "O82": [5.45, 1.28, 9.17], "Zn96": [6.57, 0.76, 10.74], "Zn98": [6.52, 1.1, 7.64], "Zn99": [9.59, 8.68, 5.05], "Zn102": [3.72, 2.39, 8.99], "Ag106": [6.28, 3.16, 9.59]}}, {"charge": "+1", "unpaired_electrons": 0, "carriers": "on or beside the defect", "lowest_of_the_charges_tried_at_fermi_levels": "above 0.52 eV", "formation_energy_in_r2scan_ev": 0.09, "correction_included_in_hse06_ev": 0.42, "bonds_of_the_added_Ag": "O at 2.21, O at 2.28, O at 2.35, Zn at 2.66, Zn at 2.75, In at 2.80, Zn at 2.95 Å", "unpaired_electrons_tried_in_either_method": [0, 2], "starts": {"HSE06": 2, "r²SCAN": 11}, "largest_force_ev_per_angstrom": 0.016, "relaxed_positions_of_atoms_that_moved_over_0.15_angstrom": {"In29": [8.87, 3.77, 10.31], "O59": [7.12, 4.97, 10.62], "Zn94": [5.11, 4.45, 7.04], "Zn98": [6.57, 1.1, 7.63], "Zn102": [3.77, 2.46, 9.09], "Ag106": [6.32, 3.48, 9.2]}}, {"charge": "0", "unpaired_electrons": 1, "carriers": "some spread over the cell", "bonds_of_the_added_Ag": "O at 2.22, O at 2.31, O at 2.35, Zn at 2.66, Zn at 2.75, In at 2.79, Zn at 2.94 Å", "atoms_with_most_spin": [{"atom": "Ag106", "spin": 0.03}], "unpaired_electrons_tried_in_either_method": [1], "starts": {"HSE06": 2, "r²SCAN": 9}, "largest_force_ev_per_angstrom": 0.014, "relaxed_positions_of_atoms_that_moved_over_0.15_angstrom": {"In29": [8.87, 3.77, 10.31], "O59": [7.12, 4.99, 10.64], "Zn92": [1.69, 2.45, -0.22], "Zn94": [5.12, 4.45, 7.06], "Zn102": [3.77, 2.46, 9.09], "Ag106": [6.31, 3.48, 9.23]}}, {"charge": "−1", "unpaired_electrons": 0, "carriers": "some spread over the cell", "bonds_of_the_added_Ag": "O at 2.24, O at 2.34, O at 2.35, Zn at 2.66, Zn at 2.75, In at 2.78, Zn at 2.93 Å", "unpaired_electrons_tried_in_either_method": [0], "starts": {"HSE06": 2, "r²SCAN": 10}, "largest_force_ev_per_angstrom": 0.013, "relaxed_positions_of_atoms_that_moved_over_0.15_angstrom": {"In29": [8.86, 3.78, 10.31], "O59": [7.13, 5.0, 10.67], "O90": [0.32, 3.7, 0.63], "Zn92": [1.69, 2.46, -0.21], "Zn102": [3.76, 2.46, 9.09], "Ag106": [6.31, 3.48, 9.25]}}]}